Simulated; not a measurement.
{"formula": "C10H9N3", "space_group": "P-1", "property": "spin–orbit splittings at the band edges", "method": {"name": "r²SCAN with spin–orbit coupling", "program": "dft", "known_error": "In our tests on 11 semiconductors with no atom heavier than tellurium, r²SCAN's split-off energies were typically 5% under the measured ones (in Carrier and Wei, arXiv:cond-mat/0403409), while its gaps are usually too narrow, and its spin splittings have had only one test against measurement (Sakano et al., arXiv:1205.3005)."}, "notes": ["The bands, and so the gap, were made self-consistent with spin–orbit coupling, with no atom moved.", "The crystal has an inversion, which with time reversal keeps every level twofold, so no band's spins are split.", "Coordinates of k are in the reciprocal axes of the conventional cell.", "The remaining notes are on the crystal's structure and ground state.", "In a crystal of molecules, the gap in r²SCAN+rVV10 was typically 35 to 45% narrower than by G₀W₀ in our tests."], "structure": {"cell": {"a": 7.888, "b": 7.828, "c": 8.062, "alpha": 82.54, "beta": 62.74, "gamma": 73.92}, "sites": [["C", "2i", 0.063, 0.1936, 0.3406], ["C", "2i", 0.0649, 0.9294, 0.2079], ["C", "2i", 0.0846, 0.637, 0.106], ["C", "2i", 0.1422, 0.7425, 0.5974], ["C", "2i", 0.1437, 1.0045, 0.7271], ["C", "2i", 0.1617, 0.036, 0.2467], ["C", "2i", 0.2423, 0.5803, 0.4992], ["C", "2i", 0.243, 0.8428, 0.6318], ["C", "2i", 0.2638, 0.0879, 0.7597], ["C", "2i", 0.3853, 0.735, 0.0208], ["H", "2i", 0.0441, 0.3711, 0.7631], ["H", "2i", 0.0427, 0.6586, -0.0085], ["H", "2i", 0.143, 0.2684, 0.3702], ["H", "2i", 0.1937, 0.5104, 0.0843], ["H", "2i", 0.3172, 0.9873, 0.2083], ["H", "2i", 0.4002, 0.7953, 0.586], ["H", "2i", 0.4355, 0.8549, 0.9611], ["H", "2i", 0.4485, 0.6754, 0.1167], ["H", "2i", 0.4375, 0.6436, 0.9071], ["N", "2i", 0.171, 0.7755, 0.1141], ["N", "2i", 0.3181, 0.4461, 0.4198], ["N", "2i", 0.3725, 0.1445, 0.7829]], "relaxed_in": "r²SCAN+rVV10", "starting_structure": "a measured one from the Crystallography Open Database"}, "values": {"r²SCAN_gap_without_the_coupling_eV": 2.71, "r²SCAN_gap_with_the_coupling_eV": 2.71, "valence_top_at": "zone-boundary point k = (0.5, 0.5, 0)", "conduction_bottom_at": "Γ", "valence_spin_splitting_meV": 0, "valence_spin_splitting_coefficient_α_eV_Å": 0, "conduction_spin_splitting_meV": 0, "conduction_spin_splitting_coefficient_α_eV_Å": 0}, "ground_state": {"method": "r²SCAN+rVV10", "program": "dft", "energy_above_hull_meV_per_atom": 256, "magnetic_order": "none"}, "notes_on_the_results": {"notes": ["Without the coupling, neither edge is a threefold level that lies clear of the other bands, so no split-off energy is given.", "The remaining notes are on the crystal's structure and ground state.", "Its volume ends 7% smaller than in the measured structure from which it began. The calculation leaves out thermal and zero-point expansion."]}, "run_times": {"this_property": ["r²SCAN single point, 2 runs (44 atoms): 4 s (3×3×3 k-mesh) and 14 s (120 k-points) on 16 vCPUs (AMD EPYC).", "r²SCAN single point with band energies, 2 runs (44 atoms, 3×3×3 k-mesh): 8 s (bands at 14 k-points) and 12 s (bands at 125 k-points) on 16 vCPUs (AMD EPYC).", "r²SCAN+SOC single point with band energies (44 atoms, 3×3×3 k-mesh, with a search for the band edges over many further k-points): 22 s on 16 vCPUs (AMD EPYC).", "Together these used 16 vCPU-minutes."]}}